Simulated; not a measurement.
{"formula": "NaCeBr4", "space_group": "C2/m", "property": "orbital make-up of the electronic states", "method": {"name": "r²SCAN+rVV10, with Löwdin's projections of the states", "program": "our DFT code", "known_error": "In our tests on 61 crystals, our DFT code and VASP agreed within 0.05 eV on a centre and 1 point on a share nine times in ten, but another choice of orbitals often changes a share by 10 to 60% of itself, and typically moves a centre by 0.1 eV, or by 0.3 for an early metal's d and 0.7 for a metal's p."}, "notes": ["Our DFT code projects the states on free atoms' orbitals, made orthogonal by Löwdin's method, and our own script averages over energy, so counts and shares are approximate.", "A shell's centre is the mean energy of the middle 80% of its filled states, over all its element's atoms, and its marks are the means around their 10% and 90% points. Its count includes its share of the bonds, so a formally empty shell has one too.", "Energies are from the valence-band top, and states are counted down to −12 eV, or −17 for Ce 5d and Br 4p. A shell may have gaps between its marks, so its centre is a mean and needn't be a level. Weight in a distant band can pull a mark far out, and the centre too.", "The shares of the highest filled and the lowest empty state are means over any states that are degenerate with them. Those within 0.3 eV can differ, since a flatter band nearby can outweigh that state.", "The rest of the states lies in shells that aren't named, such as most elements' outer s, or in no orbital, as between the atoms. Most metals' empty p shells aren't projected on, so their neighbours' counts and shares take in part of that weight.", "The d shell of Ce is wide enough to take in part of the neighbours' states, so its weight in the filled states can be too high.", "These states are calculated without spin–orbit coupling, which would split Br 4p and Ce 4f.", "The remaining notes are on the crystal's structure and ground state.", "r²SCAN leaves the 4f electron of trivalent Ce at the Fermi level, which can make an insulator a metal. A partly filled 4f shell has several states in r²SCAN, and a calculation can end in one that is up to 0.1 eV per atom above the lowest.", "r²SCAN+rVV10 can choose the wrong magnetic order, or give one to a crystal that really has none."], "caution": "The crystal's structure or ground state is in some doubt; see the notes after the results.", "values": {"filled_shells": {"Ce 5d": {"electrons_per_atom": 1.6, "centre_eV": null, "lower_mark_eV": null, "upper_mark_eV": -2.7}, "Ce 4f": {"electrons_per_atom": 1.2, "centre_eV": -0.3, "lower_mark_eV": -2.6, "upper_mark_eV": 0.0}, "Br 4p": {"electrons_per_atom": 5.4, "centre_eV": -3.02, "lower_mark_eV": -4.1, "upper_mark_eV": -2.1}}, "shares_within_0.3_eV_of_the_valence_band_top_percent": {"Ce 4f": 100}, "shares_within_0.3_eV_of_the_conduction_band_bottom_percent": {"Ce 4f": 95, "Br 4p": 3, "Ce 5d": 1, "the rest": 1}, "shares_of_the_highest_filled_state_percent": {"Ce 4f": 100}, "shares_of_the_lowest_empty_state_percent": {"Ce 4f": 98, "Br 4p": 1, "the rest": 1}, "other_spins_edge_below_the_valence_band_top_eV": 1.81, "other_spins_edge_above_the_conduction_band_bottom_eV": 0.79, "top_and_bottom_have_opposite_spins": false}, "structure": {"cell": {"a": 12.645, "b": 4.398, "c": 7.384, "beta": 101.06}, "sites": [["Na", "2a", 0, 0, 0], ["Ce", "2d", 0, 0.5, 0.5], ["Br", "4i", 0.1292, 0, 0.3854], ["Br", "4i", 0.378, 0, 0.1322]], "relaxed_in": "r²SCAN+rVV10", "starting_structure": "a calculated one from the Alexandria database"}, "ground_state": {"method": "r²SCAN+rVV10", "program": "our DFT code", "energy_above_hull_meV_per_atom": 68, "magnetic_order": "ferromagnetic", "kind_of_order_is_decided_in_this_method": false}, "notes_on_the_results": {"notes": ["Part of Ce 5d lies far down, among the s bands, which pull its lower mark down to −14.3 eV, and can pull its centre too, which comes out at −4.60 eV, so neither is given as a value.", "The remaining notes are on the crystal's structure and ground state.", "The magnetic order is undecided, since the lowest states are too close to rank with confidence.", "The magnetic order is in doubt, since the runs that ranked the orders may have filled the orbitals differently.", "Beside the open 4f shell of trivalent Ce, the gap in r²SCAN+rVV10 usually opens at the 4f levels, and one of this size was typically a third of HSE06's in our tests."]}, "run_times": {"this_property": ["Our DFT code, r²SCAN+rVV10 single point with density of states (6 atoms, 144 k-points, 1,568-point k-mesh for the density of states, spin-polarised): 55 s on 16 vCPUs (Intel Xeon)."]}}